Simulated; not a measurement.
{"formula": "Ga2AsP", "space_group": "R3m", "property": "effective masses", "method": {"name": "r²SCAN without spin–orbit coupling or phonons, as the bare bands' conductivity masses, averaged over each edge's carriers at 300 K", "program": "The DFT code and BoltzTraP2 26.3.1", "known_error": "In our tests against HSE06 with spin–orbit coupling, r²SCAN's mean masses were 8% off for the electrons of 12 semiconductors and 13% off for the holes of nine, which were mostly too light."}, "notes": ["A carrier's mass is the harmonic mean over directions.", "The distance to the next band is the least at one k-point, among the states within 0.1 eV of the edge.", "Spin–orbit coupling splits a degenerate valence top, and can make the holes' density-of-states mass lighter.", "The remaining notes are on the crystal's structure and ground state.", "The gap in r²SCAN is typically 20 to 30% too narrow, by our tests."], "caution": "The crystal's structure or ground state is in some doubt; see the notes after the results.", "structure": {"cell": {"a": 3.93, "c": 19.261}, "sites": [["Ga", "3a", 0, 0, 0], ["Ga", "3a", 0, 0, 0.4952], ["As", "3a", 0, 0, 0.6224], ["P", "3a", 0, 0, 0.1226]], "relaxed_in": "r²SCAN", "starting_structure": "a calculated one from the Materials Project"}, "values": {"electron_mass_mₑ": 0.17, "electron_masses_by_direction_mₑ": {"in the ab plane": 0.15, "along c": 0.27}, "electron_density_of_states_mass_mₑ": 0.19, "effective_density_of_conduction_states_at_300_K_per_cm3": 2.1e+18, "conduction_bottom_at": "Γ", "distance_to_the_next_conduction_band_eV": 0.18, "hole_mass_mₑ": 0.35, "hole_masses_by_direction_mₑ": {"in the ab plane": 0.27, "along c": 0.86}, "hole_density_of_states_mass_mₑ": 0.9, "effective_density_of_valence_states_at_300_K_per_cm3": 2.1e+19, "valence_top_at": "Γ", "distance_to_the_next_valence_band_eV": 0.0}, "ground_state": {"method": "r²SCAN", "program": "dft", "energy_above_hull_meV_per_atom": 10, "magnetic_order": "none"}, "notes_on_the_results": {"notes": ["Two bands meet at the valence top.", "The remaining notes are on the crystal's structure and ground state.", "Another structure of this formula, one from Alexandria in space group I-42d, lies 6 meV per atom below the crystal."]}, "run_times": {"this_property": ["r²SCAN single point with band energies, 6 runs (4 atoms, 108 k-points): from 6 s (bands at 1 k-point) to 15 s (bands at 287 k-points) on 4 vCPUs (AMD EPYC), summing to 64 s.", "BoltzTraP2, band interpolation and Boltzmann transport (4 atoms, 5 bands, 597 irreducible k-points): 9 s on 4 vCPUs (Intel Xeon).", "Together these used 4.9 vCPU-minutes."]}}